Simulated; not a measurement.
{"property": "capture of carriers at a defect's level", "host": "germanium", "formula": "Ge", "space_group": "Fd-3m", "defect": "Co on a site of Ge", "symbol": "Co_Ge", "level": "(0/-1)", "series": ["Capture at the levels of Co_Ge in germanium", "Capture at the (0/-1) level of Co_Ge in germanium, alone and with a neighbouring defect", "Capture at the (0/-1) level of defects on a site of Ge in germanium", "Capture at the (0/-1) level of Co on a group-IV site, in several hosts"], "method": "Every value is calculated by DFT, and not measured, in our plane-wave PAW DFT code. Each is under its method's name: the screened hybrid HSE06; DD-r²SCAN, which is r²SCAN with a share of 1/ε∞ = 0.065 of unscreened exact exchange; the middle-range hybrid HISS; or plain r²SCAN, whose gap is too narrow. The cell has 216 sites, on the measured lattice (at 298 K, doi:10.1107/S0021889875010965), with a shifted 2×2×2 k-mesh and smooth cutoffs centred on 390 eV (HSE06 and HISS) and 510 eV (DD-r²SCAN and r²SCAN). The defect's runs and the band edges take large frozen cores for Ge. Each charge's start came from a search of many sites, shapes and spins in r²SCAN and HSE06. HSE06 relaxed those starts. To find two states that a downhill path joins, one charge's structure is then given the other charge and relaxed. Each method relaxed both states at those spins, and followed each along the line through the minima, with closed shells kept unpolarised. Lower electronic states were searched for at both minima's structures, and not at the other points. The points take a looser SCF tolerance than the default, which moved a test's energy by under 0.2 meV. Where the carrier leaves its orbital on the defect, the difference of the two curves is extended as a straight line. Levels have Kumagai and Oba's correction (Phys. Rev. B 89, 195205), and count from that method's own band edges. Cross-sections follow Alkauskas, Yan and Van de Walle (Phys. Rev. B 90, 075202), on each method's anharmonic curves. All take HSE06's electron–phonon coupling with the bands within 26 meV of the edge, uncorrected for the cell's charge, and a point charge's Sommerfeld factor at HSE06's harmonic mean mass. That analysis is by our own code. There is no spin–orbit coupling, dispersion term, vibrational entropy or narrowing of the gap by vibrations.", "lab_check": {"result": "This kind missed most of the marks that were set before it was compared with measurements. Only its levels passed. The figures are HSE06's, mostly for Si, Ge and GaN, and no gate oxide or silicon nitride was checked.", "levels": "Passed in HSE06 and DD-r²SCAN, and missed in the other two. 55 of 57 were found, and missed by 0.13 eV on average (10% of the gap), and by up to 0.67. DD-r²SCAN's missed by 0.13, HISS's by 0.18 and r²SCAN's by 0.28. Differences within a host missed by 0.14 eV, which is 90% of their mean size, though those over 0.2 eV had the right sign in 93% of pairs. The only three in oxides (Ga₂O₃ and ZnO) were all about 0.4 eV too shallow (34 to 71% of their depth). HSE06's gaps of GaN and AlN are 8% too narrow, and the other hybrids' 5 to 16% too wide. Oxides' gaps may be further off.", "relaxation_energies": "Missed. 20 were too large by 0.17 eV on average (53% of the measured mean), as an offset and not a factor, and the other hybrids' were larger still. In GaN about 0.07 eV of that comes from how the measured ones are defined. Changes within a host were good to 28%, and those over 0.1 eV had the right sign in 96% of pairs. Ten phonon energies were 37% too low, largely as they leave out the ions beyond the cell.", "light": "Missed. All 16 energies were too low, by 0.45 eV on average (17%; DD-r²SCAN's missed by 12% and HISS's by 11%) and by up to 1.3 in ZnO, though changes over 0.2 eV within a host all had the right sign. Ten widths in GaN were within 11% on average, but their order was unreliable.", "cross_sections": "Missed badly. 30 of 44 got a value. The 16 that release under three times their relaxation energy were off by a median factor of 10, and by up to 10⁵. The other 14 were off by a median factor of about 6,000, and by up to 10¹⁰ or more, nearly all too low, as were all 7 at attractive centres.", "barriers": "Missed. The cross-sections' own had a value for only 11, which missed by 0.02 eV on average, or as much as their size. Of the 16 classical barriers on the curves, 8 were under 0.1 eV, and the rest were 0.12 to 2.3 eV. So a high barrier or a small cross-section here doesn't show that the real capture is slow."}, "known_error": "A random sample, of 69 levels of 25 defects, was repeated in HSE06 in a cell about twice as large, at one k-point. In gaps over 2 eV the levels moved by 0.3% of the gap on average, the relaxation energies by 1.5% of their mean and the barriers by 5% of theirs. In narrower gaps those were 1.3%, 7% and 27%, the last mostly in a few cases. Cross-sections typically moved under twofold, but at worst by over 10⁵ (in Ge). By the later, fuller set of those repeats, about one in nine distances between the minima, and one in seven Huang–Rhys factors, moved by 10% or more. Searching 26 crossings in all coordinates changed their barriers by about 20% of their mean, and lowered 5 by over 0.1 eV. In a small cell, VASP's HSE06 repeated 172 sums of the two relaxation energies to 0.3% of their mean in the wider gaps, and to 0.5% in the narrower. In one more it ended in another electronic state, and was 55% higher. A barrier that rests on an extended curve is rough. Searching 47 defects again, with three times the random moves, found a state that was over 0.1 eV lower at 5 of their 154 stable charges (3%), all in oxides.", "definitions": "Q is the mass-weighted distance along the straight line from the higher charge's minimum (x = 0) to the lower's (x = 1). A charge's relaxation energy is its energy at the other's structure above its own minimum. Its phonon energy is from the cell's curvature along Q about that minimum, and its Huang–Rhys factor counts the phonons in its relaxation. A barrier on the curves is the least classical energy at which the two states meet, with the carrier at its band's edge. Tunnelling or a crossing off the line can make a real activation energy far lower, and a repulsive centre's field adds to it. Marcus's is (released − λ)²/4λ, for the mean relaxation energy λ, where the two are within twofold. A capture is inverted if it releases more than the final charge's relaxation energy. Light's energies are vertical ones, between the level and that band's edge. They're given where they lie in the gap and both charges keep the carrier on the defect, and don't show that it glows. A width is at half height, for a Gaussian. It takes one vibration along the line for all those in the cell, and so is narrower than they would give wherever soft and stiff ones both take part. A cross-section is for direct capture by many phonons alone, into one final structure, and is the coefficient over √(3kT/m), with the density-of-states mass. It leaves out capture through excited or hydrogen-like states, other vibrations, Auger capture and light, so a real one can be far larger. The carrier is taken to be in its band, though many oxides trap holes by themselves. A host's atom between the sites, with an empty site beside it, has sometimes just swung aside by about 1 Å, with its bonds whole. A small v is a vacancy.", "notes_with_values_in_HSE06_unless_they_name_another_method": ["Some of these results are doubtful; see the notes after them."], "band_gap_eV": {"HSE06": 0.79, "DD-r²SCAN": 0.7, "HISS": 1.06, "r²SCAN": 0.45}, "level_above_valence_band_eV": {"HSE06": 0.15, "DD-r²SCAN": 0.18, "HISS": 0.17, "r²SCAN": 0.16}, "distance_between_the_minima_u½Å": {"HSE06": 1.67, "DD-r²SCAN": 1.63, "HISS": 1.54, "r²SCAN": 1.52}, "longest_move_of_an_atom_Å": {"HSE06": 0.06, "DD-r²SCAN": 0.06, "HISS": 0.07, "r²SCAN": 0.05}, "states": [{"charge": 0, "net_spin_μB": 1, "structure_in_HSE06": "One Co lies on a 4-fold site of Ge, with 4 Ge at 2.37 Å.", "relaxation_energy_eV": {"HSE06": 0.03, "DD-r²SCAN": 0.03, "HISS": 0.04, "r²SCAN": 0.02}, "phonon_energy_meV": {"HSE06": 8, "DD-r²SCAN": 9, "HISS": 12, "r²SCAN": 9}, "Huang_Rhys_factor": {"HSE06": 3.1, "DD-r²SCAN": 3.0, "HISS": 3.4, "r²SCAN": 2.7}}, {"charge": -1, "net_spin_μB": 2, "structure_in_HSE06": "One Co lies on a 4-fold site of Ge, with 4 Ge at 2.37 Å.", "relaxation_energy_eV": {"HSE06": 0.03, "DD-r²SCAN": 0.03, "HISS": 0.05, "r²SCAN": 0.03}, "phonon_energy_meV": {"HSE06": 10, "DD-r²SCAN": 11, "HISS": 14, "r²SCAN": 11}, "Huang_Rhys_factor": {"HSE06": 3.4, "DD-r²SCAN": 3.2, "HISS": 3.6, "r²SCAN": 2.5}}], "electron_capture": {"reaction": "Co_Ge(0) + e⁻ → Co_Ge(-1)", "centre": "neutral", "energy_released_eV": {"HSE06": 0.64, "DD-r²SCAN": 0.52, "HISS": 0.89, "r²SCAN": 0.29}, "barrier_rests_on_an_extended_curve_in": "HSE06, DD-r²SCAN, HISS and r²SCAN", "barrier_on_the_curves_eV": {"HSE06": 2.32, "DD-r²SCAN": 1.52, "HISS": "over 2.5", "r²SCAN": 0.54}, "Marcus's_barrier_eV": {"HSE06": "over 2.5", "DD-r²SCAN": 2.04, "HISS": "over 2.5", "r²SCAN": 0.68}, "emitted_light_eV": {"HSE06": 0.61, "DD-r²SCAN": 0.49, "HISS": 0.84, "r²SCAN": 0.26}, "its_width_at_0_K_eV": {"HSE06": 0.05, "DD-r²SCAN": 0.05, "HISS": 0.06}, "absorbed_light_that_frees_the_carrier_eV": {"HSE06": 0.67, "DD-r²SCAN": 0.55, "HISS": 0.93, "r²SCAN": 0.31}, "no_cross_section": "No usable electron–phonon coupling was obtained."}, "hole_capture": {"reaction": "Co_Ge(-1) + h⁺ → Co_Ge(0)", "centre": "attractive", "energy_released_eV": {"HSE06": 0.15, "DD-r²SCAN": 0.18, "HISS": 0.17, "r²SCAN": 0.16}, "barrier_rests_on_an_extended_curve_in": "HSE06, DD-r²SCAN, HISS and r²SCAN", "barrier_on_the_curves_eV": {"HSE06": 0.2, "DD-r²SCAN": 0.34, "HISS": 0.16, "r²SCAN": "0.2 to 0.4, by where the extension begins"}, "Marcus's_barrier_eV": {"HSE06": 0.12, "DD-r²SCAN": 0.2, "HISS": 0.09, "r²SCAN": 0.18}, "emitted_light_eV": {"HSE06": 0.12, "DD-r²SCAN": 0.16, "HISS": 0.13, "r²SCAN": 0.13}, "its_width_at_0_K_eV": {"HSE06": 0.03, "DD-r²SCAN": 0.03, "HISS": 0.05, "r²SCAN": 0.03}, "absorbed_light_that_frees_the_carrier_eV": {"HSE06": 0.18, "DD-r²SCAN": 0.22, "HISS": 0.22, "r²SCAN": 0.19}, "no_cross_section": "No usable electron–phonon coupling was obtained."}, "agreement_between_methods": {"the_level_lies": {"in the gap's lower half": "HSE06, DD-r²SCAN, HISS and r²SCAN"}, "the_lower_barrier_on_the_curves_is": {"the hole's": "HSE06, DD-r²SCAN and HISS"}, "the_electron's_capture_is": {"inverted": "HSE06, DD-r²SCAN, HISS and r²SCAN"}, "the_hole's_capture_is": {"inverted": "HSE06, DD-r²SCAN, HISS and r²SCAN"}, "range_of_λ_among_the_hybrids_as_percent_of_its_mean": 43}, "atoms_in_HSE06": {"orbital_that_takes_the_carrier": "By Löwdin's projections at x = 0.5 and one k-point, which can make like atoms differ, it has 12% on Ge2 (mostly p) and 12% on Ge4 (mostly p), and 28% on the half of the atoms that is furthest from the defect.", "bonds_and_near_distances_that_change_most_Å_from_0_to_-1": ["Ge7–Ge3 2.453 → 2.433", "Ge1–Ge8 2.453 → 2.433", "Ge5–Ge4 2.453 → 2.433", "Ge6–Ge2 2.453 → 2.433", "Ge6–Ge10 2.454 → 2.438", "Ge8–Ge9 2.454 → 2.438"], "columns": "atom | place at x = 0, in Å from the defect's middle | move to x = 1, in Å | moments at x = 0 and 1, in μB", "nearest_atoms": ["Co1 | 0.00 0.00 0.00 | 0.00 0.00 0.00 | 2.13 2.21", "Ge1 | -1.37 1.37 -1.37 | -0.02 0.02 0.05 | -0.06 -0.01", "Ge2 | -1.37 -1.37 1.37 | -0.02 -0.02 -0.05 | -0.06 -0.01", "Ge3 | 1.37 -1.37 -1.37 | 0.02 -0.02 0.05 | -0.06 -0.02", "Ge4 | 1.37 1.37 1.37 | 0.02 0.02 -0.05 | -0.06 -0.02", "Ge5 | 2.82 2.82 0.02 | 0.03 0.03 0.01 | -0.01 0.01", "Ge6 | -2.82 -2.82 0.02 | -0.03 -0.03 0.01 | -0.01 0.01", "Ge7 | 2.82 -2.82 -0.02 | 0.03 -0.03 -0.01 | -0.01 0.01", "Ge8 | -2.82 2.82 -0.01 | -0.03 0.03 -0.01 | -0.01 0.01", "Ge9 | -4.24 4.24 -1.41 | -0.02 0.02 0.00 | -0.01 0.01", "Ge10 | -4.24 -4.24 1.41 | -0.02 -0.02 0.00 | -0.01 0.01"]}, "curves_in_HSE06": {"columns": "x | Q in u½Å | the cell's energy in eV above its own minimum, of Co_Ge(0) | of Co_Ge(-1). Brackets mark a point that the curve leaves out, as one charge's electrons are changing their state there or before it, and a dash one that wasn't obtained.", "points": ["-9.36 | -15.65 | 2.590 | –", "-7.06 | -11.81 | 1.408 | –", "-5.01 | -8.38 | 0.659 | –", "-2.38 | -3.98 | 0.131 | (0.231)", "0.00 | 0.00 | 0.000 | 0.035", "0.25 | 0.42 | 0.002 | 0.020", "0.50 | 0.84 | 0.006 | 0.009", "0.75 | 1.25 | 0.014 | 0.002", "1.00 | 1.67 | 0.026 | 0.000", "2.99 | 4.99 | (0.254) | 0.148", "4.97 | 8.31 | (0.759) | 0.614", "6.92 | 11.57 | (1.566) | 1.409", "8.95 | 14.96 | (2.758) | 2.603"]}, "host_crystal": {"primitive_cell_Å": ["0.0000 2.8289 -2.8289", "-2.8285 -2.8288 0.0000", "0.0000 2.8289 2.8289"], "supercell_matrix": [[3, 6, 3], [3, 0, 3], [3, 0, -3]], "nearest_image_Å": 17, "means_over_directions_in_HSE06": {"optical_permittivity": 15.36, "static_permittivity": 15.4}, "masses_of_one_band_and_valley_in_HSE06": {"electron": {"density_of_states": 0.21, "harmonic_mean": 0.12}, "hole": {"density_of_states": 0.39, "harmonic_mean": 0.077}}}, "notes_on_the_results": {"notes_with_values_in_HSE06_unless_they_name_another_method": ["Co_Ge(0) has opposed moments, and may be a broken-symmetry stand-in for its true spin state.", "In HSE06, DD-r²SCAN and r²SCAN the carrier's orbital reaches across much of the cell, so its values may depend on the cell's size.", "In HISS part of the carrier's orbital lies far from the defect's middle, so its values may depend on the cell's size.", "In r²SCAN the carrier changes its orbital on the defect between the minima. The curves keep to one orbital, so barriers beyond that change are less sure."]}, "run_times": ["HSE06 relaxation and search for lower electronic states in our DFT code, 3 runs (216 atoms): 62 to 80 s each on one H200.", "HSE06 in our DFT code: both charges' relaxations, the points of both curves, and the searches for lower electronic states (216 atoms): 663 s on one H200.", "HSE06 relaxation of the perfect supercell, and band edges in the primitive cell, in our DFT code (216 atoms): 19 s on one H200.", "DD-r²SCAN in our DFT code: both charges' relaxations, the points of both curves, and the searches for lower electronic states (216 atoms): 884 s on one H200.", "DD-r²SCAN relaxation of the perfect supercell, and band edges in the primitive cell, in our DFT code (216 atoms): 24 s on one H200.", "HISS in our DFT code: both charges' relaxations, the points of both curves, and the searches for lower electronic states (216 atoms): 741 s on one H200.", "HISS relaxation of the perfect supercell, and band edges in the primitive cell, in our DFT code (216 atoms): 32 s on one H200.", "r²SCAN in our DFT code: both charges' relaxations, the points of both curves, and the searches for lower electronic states (216 atoms): 3,343 s on 32 vCPUs (AMD EPYC).", "r²SCAN relaxation of the perfect supercell, and band edges in the primitive cell, in our DFT code (216 atoms): 76 s on 32 vCPUs (AMD EPYC)."]}